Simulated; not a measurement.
{"formula": "MoF4", "space_group": "P1", "property": "band gap and magnetic moments under pressure", "method": {"name": "r²SCAN+U+rVV10 (U = 2.7 eV on Mo), from cells of slightly less and more volume with the shape and atoms relaxed, at 0 K", "program": "dft", "known_error": "In our tests of r²SCAN on nine mostly stiff crystals without moments, the gap's dE/d ln V was on average 1.0 eV from the measured one and its dE/dP 7 meV per GPa, though a soft crystal's error per GPa can be many times that, and those tests say nothing of a magnet's slopes."}, "notes": ["Its molecules, chains or layers are only weakly bound to one another, so the modulus, and any slope per GPa, is rough.", "The remaining notes are on the crystal's structure and ground state.", "r²SCAN+U+rVV10 can choose the wrong magnetic order, or give one to a crystal that really has none."], "caution": "Some of these results are doubtful; see the notes after them.", "values": {"gap_slope_with_pressure_meV_per_GPa": 1.8, "gap_slope_with_log_volume_eV": -0.06, "least_direct_gap_slope_with_log_volume_eV": -0.21, "log_moment_slope_with_log_volume": 0.04, "hydrostatic_bulk_modulus_GPa": 32.5}, "structure": {"cell": {"a": 4.915, "b": 5.225, "c": 5.574, "alpha": 117.47, "beta": 102.42, "gamma": 90.01}, "sites": [["Mo", "1a", 0, 0, 0], ["Mo", "1a", 0.4451, 0.5024, 0.0048], ["F", "1a", 0.1661, 0.6352, 0.7659], ["F", "1a", 0.1656, 0.136, 0.7656], ["F", "1a", 0.2741, 0.3773, 0.2508], ["F", "1a", 0.287, 0.8777, 0.251], ["F", "1a", 0.6153, 0.3559, 0.7105], ["F", "1a", 0.6915, 0.8492, 0.6977], ["F", "1a", 0.7554, 0.3244, 0.1664], ["F", "1a", 0.7676, 0.8293, 0.1669]], "relaxed_in": "r²SCAN+U+rVV10 (U = 2.7 eV on Mo)", "starting_structure": "a calculated one from the Materials Project"}, "ground_state": {"method": "r²SCAN+U+rVV10", "program": "dft", "energy_above_hull_meV_per_atom": 22, "band_gap_eV": 2.57, "magnetic_order": "antiferromagnetic"}, "notes_on_the_results": {"notes": ["With 2% less and more volume (steps of 0.02 in ln V), and the shape and atoms relaxed, in the same magnetic order, the pressure changes by +0.70 and −0.60 GPa, which is a bulk modulus of 32.5 GPa. Each 1% of volume changes a by 0.13%, b by 0.14% and c by 0.77%, and the angles too.", "The r²SCAN+U+rVV10 gap changes by +2 meV when squeezed and by 0 meV when stretched, so dE/d ln V is −0.06 eV and dE/dP is 1.8 meV per GPa. The two sides differ, so that slope is rough.", "The least direct gap changes by +5 meV when squeezed and by −3 meV when stretched, so its dE/d ln V is −0.21 eV and its dE/dP is 6.5 meV per GPa.", "The integral of the spin density's size, which is 0.40 μB per atom, changes by −0.07% when squeezed and by +0.08% when stretched, so d ln m/d ln V is 0.04.", "A slope of under 1 eV in the volume is within the method's error, so even its sign is unsure.", "The remaining notes are on the crystal's structure and ground state.", "The crystal's relaxation moved far from the starting structure.", "The crystal's structure is within 0.1 Å of space group Cm.", "Another structure of this formula, one built by analogy with a form of CrF₄, in space group C2/c, lies 8 meV per atom below the crystal.", "A U works against bonds between atoms of Mo or W, and favours moments in their place. In this crystal, atoms of Mo or W have moments, and their polyhedra share edges or faces. Not all such neighbours really bond. But if these do, their moments, their couplings and the gap may be false, and a form with shorter bonds may be more stable.", "The gap in r²SCAN+U+rVV10 may be too narrow, but a U on Mo or W can also open a gap in a crystal that is really a metal."]}, "run_times": {"this_property": ["r²SCAN+U+rVV10 relaxation in a fixed cell, 11 runs (20 atoms, 168 k-points, spin-polarised): from 39 s (2 steps) to 2.1 min (7 steps) on 16 vCPUs (AMD EPYC), summing to 15 min.", "r²SCAN+U+rVV10 single point with band energies, 3 runs (20 atoms, 168 k-points, spin-polarised): from 29 s to 43 s (both of those: bands at 63 k-points) on 16 vCPUs (AMD EPYC), summing to 1.9 min.", "Together these used 4.5 vCPU-hours."]}}